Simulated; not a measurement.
{"formula": "Tl3Cu3Ta2S8", "space_group": "C2", "property": "point defect", "of": {"defect": "Mg on Cu's site", "site": ["Cu", "4c", 0.1263, 0.2452, 0.6808]}, "method": {"name": "DD-RSH-CAM supercell at one k-point, with the atoms held where r²SCAN+rVV10 left them after a search in PBEsol, and corrected for its size", "program": "VASP 6.6.1, with our DFT code for the band gap and the permittivities, and pydefect 0.10.1 for the correction", "known_error": "Seventeen donors' levels were 0.19 eV from measured ones on average, but the six deeper than 0.1 eV were 0.4 off and the worst 1.7."}, "notes": ["Charges from +1 to −3 were calculated, in a supercell of 64 atoms whose images lie 11.7 Å apart. There, at one mean-value k-point, away from Γ, VASP relaxed 22 defect structures with PBEsol, and then, with r²SCAN+rVV10, the best at each charge that the defect held. A relaxation stops, often at its first step in the second functional, once it is predicted to gain under 4 meV more in the first or 8 meV in the second, and that gain is counted. One that runs out of steps may have up to 50 meV left. The size correction (after Kumagai and Oba) uses a static permittivity of 13.4 to 18.8 by axis. Of two sites it is on the one that is lowest at a charge of +1, by 0.05 eV in PBEsol. Its other charges were started only there, and on another site its levels may differ.", "Each charge's spin was chosen at a k-point that splits degenerate levels, and in PBEsol unless another came close there, so a higher one may be the true one. Only the nearest neighbours are listed, so longer bonds may be left out.", "The remaining notes are on the crystal's structure and ground state.", "r²SCAN+rVV10 puts Cu's and Ag's filled d levels too high, so such a compound's gap is typically 0.6 to 1.1 eV too narrow, and can close.", "With spin–orbit coupling a gap in r²SCAN+rVV10 is usually too narrow, so it needn't be nearer the real one than the gap without."], "caution": "Some of these results are doubtful; see the notes after them.", "structure": {"cell": {"a": 19.234, "b": 5.514, "c": 7.237, "beta": 96.31}, "sites": [["Tl", "2a", 0, 0, 0], ["Tl", "4c", 0.1785, 0.5091, 0.2071], ["Cu", "2b", 0, 0.747, 0.5], ["Cu", "4c", 0.1263, 0.2452, 0.6808], ["Ta", "4c", 0.1317, 0.7449, 0.6911], ["S", "4c", 0.0383, 0.5094, 0.7564], ["S", "4c", 0.0945, 0.9798, 0.436], ["S", "4c", 0.1663, 1.0016, 0.9319], ["S", "4c", 0.2191, 0.4918, 0.6293]], "relaxed_in": "r²SCAN+rVV10", "starting_structure": "a calculated one from the Materials Project"}, "values": {"host_band_gap_eV": 3.1, "stable_charges": [1, 0, -1], "further_charges_may_be_stable": true, "transition_levels": [{"charges": "+1/0", "above_valence_band_eV": 2.64, "below_conduction_band_eV": 0.46}, {"charges": "0/-1", "above_valence_band_eV": 2.94, "below_conduction_band_eV": 0.16}]}, "ground_state": {"method": "r²SCAN+rVV10", "program": "our DFT code", "energy_above_hull_meV_per_atom": 0, "magnetic_order": "none"}, "notes_on_the_results": {"notes": ["VASP then ran DD-RSH-CAM on six of the defect's structures and on the perfect cell, with the atoms held. Those are the states that were stable in r²SCAN or might become so, and the hybrid hasn't tested any other charge. The valence-band top is the perfect cell's highest level, moved by r²SCAN's step from its k-point to the true top, and the gap of 3.1 eV is DD-RSH-CAM's by our DFT code. These values leave out spin–orbit coupling, which narrows the ground state's gap by 0.22 eV. DD-RSH-CAM's share of exact exchange falls from 100% at short range to 16% at long range, which is the inverse of the crystal's electronic permittivity, and is half way between at 0.4 Å. Where a band edge is made of d levels whose shell isn't full, DD-RSH-CAM's gap can be far too wide: by 1 to 3 eV in the monoxides from MnO to NiO (Liu et al., 2020, J. Phys.: Condens. Matter 32, 015502). In our tests it is 0.7 eV too wide in TiO₂, whose shell is empty, and in LiCoO₂, whose cobalt has no moment, it is 6.5 eV where HSE06 gives 4.2. In our tests DD-RSH-CAM gives Cu₂O its measured gap, but makes those of CuCl, CuBr and CuI 0.5 to 0.8 eV too wide.", "As the Fermi level rises through the gap, the defect's charge goes from +1 to 0, then −1. (+1/0) lies 2.64 eV above the valence-band top and 0.46 eV below the conduction-band bottom. (0/−1) lies 2.94 eV above the valence-band top and 0.16 eV below the conduction-band bottom.", "Counting from the valence-band top, the study from r²SCAN+rVV10's energies, in HSE06's gap of 2.6 eV, has (+1/0) at 2.12 eV. That puts (+1/0) 0.49 eV below HSE06's conduction-band bottom. That study's energy at a charge of 0 isn't plain r²SCAN's, whose self-interaction tends to spread a carrier. The trapped electron's energy is taken from its orbital, as calculated in the same structure without that carrier.", "At a charge of +1, it has 4 S at 2.42 to 2.47 Å and 2 Ta at 2.96 Å, where Cu had 4 S at 2.31 to 2.34 Å and 2 Ta at 2.76 Å. At a charge of 0, with one unpaired electron and 79% of the atoms' spin on one Ta, it has 4 S at 2.39 to 2.47 Å and 1 Ta at 2.92 Å, where Cu had 4 S at 2.31 to 2.34 Å and 2 Ta at 2.76 Å (of which 1 Ta is now 2.99 Å away). At a charge of −1, with two unpaired electrons and 80% of the atoms' spin on two Ta, it has 4 S at 2.40 to 2.46 Å and 1 Ta at 2.89 Å, where Cu had 4 S at 2.31 to 2.34 Å and 2 Ta at 2.76 Å (of which 1 Ta is now 2.97 Å away).", "With self-interaction taken out, the study in r²SCAN traps an electron 0.49 eV from the conduction-band bottom, at a charge of 0. Methods can differ by half an eV or more on such a carrier, even on one structure.", "No starting structure put a second electron into the first one's distortion, so a state with two may lie lower than any here, which would deepen its level or add one."]}, "run_times": {"this_property": ["Our DFT code, r²SCAN DFPT permittivity and Born charges with their ground state (16 atoms, 48 k-points, further k-points of its own for the field's response): 37 s on 16 vCPUs (AMD EPYC).", "Our DFT code, RPA@r²SCAN dielectric matrix at one q-point with its ground state (16 atoms, 4 k-points, 1,591 empty bands, 150 eV screening cutoff): 1.9 min on 16 vCPUs (Intel Xeon).", "Our DFT code, DD-RSH-CAM single point (16 atoms, 30 k-points): 2.4 min on 16 vCPUs (AMD EPYC).", "Our DFT code, DD-RSH-CAM's screened stand-in single point with band energies (16 atoms, 30 k-points, bands at 2 k-points): 2.7 min on 16 vCPUs (AMD EPYC).", "Our DFT code, r²SCAN single point (16 atoms, 30 k-points): 19 s on 4 vCPUs (AMD EPYC).", "Our DFT code, r²SCAN single point (16 atoms, 135 k-points): 12 s on 16 vCPUs (AMD EPYC).", "Our DFT code, r²SCAN single point with band energies, 2 runs (16 atoms, 30 k-points): 11 s (bands at 27 k-points) and 27 s (bands at 79 k-points) on 16 vCPUs (AMD EPYC).", "Our DFT code, HSE06 single point with band energies (16 atoms, 30 k-points, bands at 2 k-points): 3.1 min on 16 vCPUs (Intel Xeon).", "Our DFT code, r²SCAN single point with band energies (16 atoms, 48 k-points, bands at 4 k-points): 36 s on 4 vCPUs (Intel Xeon).", "Our DFT code, r²SCAN DFPT Γ-point phonons, permittivity and Born charges with their ground state (16 atoms, 48 k-points, further k-points of its own for the field's response): 2.4 min on 16 vCPUs (Intel Xeon).", "Our DFT code, r²SCAN DFPT Γ-point phonons with their ground state (16 atoms, 162 k-points): 4.1 min on 16 vCPUs (Intel Xeon).", "pydefect, finite-size charge corrections, 34 runs: 2 to 5 s each on 4 vCPUs, summing to 98 s.", "Its runs, timed or not, include those on the perfect crystal, and the semilocal search for the defect's structures."]}}